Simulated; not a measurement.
{"material": "amorphous SiO₂/largely crystalline HfO₂ with an oxide layer of 75% Y and 25% Tl", "family": "dipole layers between amorphous silica and largely crystalline hafnia", "design": {"dopant": "Tl", "codopant": "Y", "share": 75}, "added_cations_1e14_per_cm2": {"Tl": 1.81, "Y": 5.44}, "method": "Learned potentials made this structure. NEP89 quenched the two films, and PET-MAD relaxed them, and then, with every mass set to 25 u, melted the middle of the stack at 5000 K, held it at 3200 K for 4.5 ps, cooled it to 1400 K in 9 ps and then to 100 K, and relaxed it. r²SCAN at 500 eV (PAW, Γ point, dipole correction) then relaxed it for up to 12 steps, towards 0.12 eV/Å. Atoms tagged 0 stayed where the potentials put them, and those tagged 2 moved as one body. The undoped stacks' and crystalline oxides' values were calculated beforehand in the DFT code, with the same PAW files. A threshold shift is the vacuum step of a blank, which is the same stack with a layer of HfO₂, less this stack's.", "check_against_measurements": "This method missed its check: for six elements, differences between mean shifts were 0.32 V off, where 0.25 was allowed and predicting no change gives 0.44. That supports a large change's direction, and not its size. The other quantities are unchecked. No measured shift was compared for Tl. Measured with Y alone, in other stacks: −0.14 V for 0.1 nm of its oxide, and −0.22 V for 0.7 nm (Zheng et al., IEEE Transactions on Electron Devices, 2022).", "limits": "There is no silicon channel, gate metal or fixed charge, and the layer was put at the interface by hand. The potentials have no explicit long-range electrostatics. PET-MAD's energies favour large dipoles more than r²SCAN's do, so it probably exaggerates differences between layers. The slab's free faces can set its gap. The melt's height is fixed by an assumed volume for each oxide, which the added thickness mostly repeats.", "note": "This is one small glass. Its step scatters from glass to glass by 0.6 to 1.2 V, depending on the layer, so only the mean of many is a prediction. A state's shares are as the DFT code divides it among the atoms, and another division would give other shares.", "zero_of_the_shifts": "The blank only adds HfO₂ to HfO₂, which should shift nothing, yet its vacuum step lies 0.26 ± 0.05 V from that of the stack with no layer, for an unknown cause. So the zero of these shifts is unsure by about that much, and those from the blank were mostly more negative than the measured ones.", "threshold_shift_of_all_cells_V": {"mean": -0.614, "standard_error": 0.071, "cells": 126, "mean_from_the_stack_with_no_layer": -0.345}, "r2SCAN": {"vacuum_step_hafnia_less_silica_eV": -1.22, "slab_gap_eV": 3.791, "highest_filled_state_shares": {"Si": 0.01, "O": 0.72, "Hf": 0.02, "Y": 0.02, "Tl": 0.23}, "lowest_empty_state_shares": {"Si": 0.0, "O": 0.39, "Hf": 0.61, "Y": 0.0, "Tl": 0.0}, "threshold_shift_V": -1.085, "largest_force_left_eV_per_angstrom": 0.074, "dopants": {"Tl": {"effective_coordination_number": 5.37, "oxygen_bond_angstrom": 2.791, "share_of_its_oxygens_on_Si": 0.79, "share_of_its_oxygens_on_Hf": 0.29}, "Y": {"effective_coordination_number": 5.4, "oxygen_bond_angstrom": 2.275, "share_of_its_oxygens_on_Si": 0.62, "share_of_its_oxygens_on_Hf": 0.59}}, "Si_O_Si_bridges": 39, "oxygens_on_one_Si": 18, "O_O_bonds": 0}, "structure_from_the_learned_potentials": {"cell_angstrom": [10.5, 10.5, 29.0], "elements": "Si O Si Si Si O O Si O O Si O O O O O Si O Si O O O O Si O Si Si O O O O Si O O O Si Si Si O O O Si Si Si Si O Si O O O O O O Si O O Si O O O O O O O O O Si O O Si O O Hf Hf O O O O Hf O Hf O O O O O O O Hf O O O O Hf Hf O O O Hf Hf O O Hf Hf O O O Hf O O O O O O O Hf Hf O Hf O O O O O O O O Hf O Hf O Hf Hf O O Hf O Hf O Hf O Hf Hf O Y O Tl Y O Y O O O Y O O Y O O O Tl Y", "tags": "000101000001100001110101011000110100001110110110101011000011010011101011212221211122111211212222122122212211221122212211112211121211211221221111111111111111111111", "positions_angstrom": [[4.517, 4.554, 6.083], [3.075, 4.313, 6.776], [4.161, 9.939, 6.1], [7.995, 7.513, 12.069], [8.043, 7.101, 6.166], [4.147, 0.701, 10.163], [4.951, 3.144, 5.426], [3.866, 0.668, 8.581], [1.1, 3.578, 8.443], [8.564, 9.489, 8.532], [5.426, 1.963, 6.443], [8.34, 8.083, 10.6], [8.093, 3.421, 12.228], [9.339, 2.092, 8.171], [1.422, 2.11, 6.336], [8.844, 5.83, 5.569], [1.598, 0.598, 6.916], [4.442, 7.086, 15.8], [3.36, 1.411, 11.466], [10.059, 10.084, 10.927], [9.036, 8.365, 6.228], [5.5, 4.232, 11.889], [6.899, 2.22, 7.009], [9.247, 2.539, 16.532], [2.257, 0.732, 8.395], [5.522, 5.756, 11.139], [8.617, 9.637, 10.195], [7.51, 6.721, 7.663], [4.508, 1.939, 7.797], [8.569, 0.456, 6.274], [10.208, 1.794, 12.316], [9.733, 5.565, 13.666], [5.689, 4.797, 7.19], [10.466, 4.252, 12.972], [2.621, 10.382, 5.881], [6.006, 6.187, 7.962], [9.541, 4.578, 6.285], [8.461, 1.982, 6.79], [3.871, 5.786, 11.287], [5.853, 5.904, 9.548], [7.417, 0.078, 10.725], [9.264, 9.726, 7.064], [3.786, 4.271, 12.004], [4.509, 8.703, 15.373], [1.624, 3.633, 6.89], [1.948, 0.631, 11.691], [0.394, 0.34, 12.139], [5.227, 0.574, 5.628], [6.566, 6.688, 11.939], [0.638, 4.596, 6.025], [3.202, 3.014, 11.113], [5.017, 7.252, 7.241], [0.303, 10.167, 13.642], [4.847, 5.516, 16.062], [9.304, 4.631, 7.918], [4.519, 5.859, 5.092], [5.155, 7.275, 5.615], [0.322, 10.137, 7.109], [7.827, 8.76, 13.077], [4.435, 1.249, 12.637], [6.736, 7.377, 5.231], [0.334, 6.084, 14.74], [4.384, 8.617, 5.194], [4.37, 9.854, 7.74], [9.249, 6.572, 12.494], [9.864, 3.564, 10.374], [9.639, 3.236, 11.952], [8.979, 3.137, 5.768], [1.754, 7.979, 18.285], [10.008, 3.449, 8.803], [5.644, 4.83, 14.892], [8.444, 5.246, 14.597], [3.621, 2.915, 22.388], [1.853, 6.644, 19.75], [8.864, 1.504, 21.902], [3.623, 1.543, 23.862], [1.874, 4.033, 22.086], [3.558, 0.256, 19.644], [0.122, 2.919, 22.383], [6.109, 10.477, 18.911], [7.094, 3.885, 18.277], [1.873, 2.752, 18.277], [5.369, 1.505, 21.902], [3.619, 6.803, 23.833], [0.09, 2.666, 20.219], [0.067, 7.925, 20.21], [7.187, 2.47, 20.08], [1.876, 9.29, 22.074], [5.253, 1.452, 19.791], [7.024, 5.252, 19.812], [7.121, 4.364, 23.906], [3.734, 5.411, 19.742], [3.618, 4.361, 23.908], [0.124, 8.173, 22.354], [5.369, 5.511, 23.472], [8.87, 4.03, 22.091], [1.959, 1.803, 15.198], [3.627, 9.599, 23.892], [8.874, 0.249, 23.48], [0.053, 9.178, 18.429], [5.369, 4.031, 22.096], [0.123, 4.364, 23.901], [7.124, 8.17, 22.358], [3.487, 3.993, 18.387], [0.12, 6.803, 23.826], [5.367, 6.758, 21.88], [5.271, 2.821, 18.274], [8.806, 6.495, 19.797], [5.378, 9.288, 22.077], [1.873, 6.763, 21.876], [1.523, 0.102, 17.773], [10.42, 3.664, 16.444], [7.118, 1.545, 23.863], [0.125, 9.601, 23.892], [0.123, 1.544, 23.853], [8.995, 1.23, 19.813], [3.625, 8.171, 22.356], [7.118, 6.804, 23.835], [5.417, 6.591, 19.809], [3.617, 7.884, 20.228], [8.918, 7.727, 18.215], [9.065, 2.504, 18.214], [8.865, 6.76, 21.877], [7.128, 9.6, 23.897], [7.174, 7.857, 20.232], [5.648, 5.253, 17.538], [0.218, 0.126, 19.976], [1.873, 5.511, 23.465], [0.058, 5.41, 20.075], [7.118, 2.917, 22.389], [8.674, 10.247, 18.515], [7.027, 8.985, 17.892], [8.871, 5.511, 23.467], [2.977, 9.344, 15.7], [5.453, 7.787, 18.296], [5.376, 0.249, 23.481], [1.877, 1.507, 21.901], [0.175, 4.041, 18.595], [8.874, 9.288, 22.075], [1.877, 0.249, 23.478], [7.235, 1.031, 14.006], [1.868, 1.309, 19.688], [1.292, 10.494, 15.66], [3.483, 4.592, 16.371], [7.039, 3.461, 14.113], [3.106, 4.244, 13.423], [4.434, 1.636, 15.226], [6.148, 10.32, 12.612], [7.739, 8.472, 16.055], [3.646, 9.148, 18.192], [7.725, 3.099, 16.293], [4.994, 9.032, 13.911], [8.874, 5.138, 18.068], [9.21, 6.812, 16.221], [9.706, 1.159, 15.89], [3.545, 2.725, 20.24], [8.668, 10.005, 14.736], [1.733, 5.251, 18.217], [10.39, 9.01, 16.296], [5.311, 9.528, 16.564], [6.786, 2.502, 10.077], [1.7, 4.027, 14.992]]}, "structure_after_r2SCAN": {"cell_angstrom": [10.5, 10.5, 29.0], "elements": "Si O Si Si Si O O Si O O Si O O O O O Si O Si O O O O Si O Si Si O O O O Si O O O Si Si Si O O O Si Si Si Si O Si O O O O O O Si O O Si O O O O O O O O O Si O O Si O O Hf Hf O O O O Hf O Hf O O O O O O O Hf O O O O Hf Hf O O O Hf Hf O O Hf Hf O O O Hf O O O O O O O Hf Hf O Hf O O O O O O O O Hf O Hf O Hf Hf O O Hf O Hf O Hf O Hf Hf O Y O Tl Y O Y O O O Y O O Y O O O Tl Y", "tags": "000101000001100001110101011000110100001110110110101011000011010011101011212221211122111211212222122122212211221122212211112211121211211221221111111111111111111111", "positions_angstrom": [[4.517, 4.554, 6.083], [3.075, 4.313, 6.776], [4.161, 9.939, 6.1], [7.722, 7.468, 11.956], [8.043, 7.101, 6.166], [4.097, 0.657, 10.177], [4.951, 3.144, 5.426], [3.866, 0.668, 8.581], [1.1, 3.578, 8.443], [8.564, 9.489, 8.532], [5.426, 1.963, 6.443], [8.047, 8.048, 10.488], [7.893, 3.33, 12.076], [9.339, 2.092, 8.171], [1.422, 2.11, 6.336], [8.844, 5.83, 5.569], [1.598, 0.598, 6.916], [4.062, 7.076, 15.533], [3.165, 1.393, 11.39], [9.888, 9.984, 10.871], [9.036, 8.365, 6.228], [5.255, 4.165, 11.799], [6.899, 2.22, 7.009], [8.836, 2.556, 16.279], [2.257, 0.732, 8.395], [5.312, 5.695, 11.067], [8.442, 9.597, 10.158], [7.51, 6.721, 7.663], [4.508, 1.939, 7.797], [8.569, 0.456, 6.274], [10.036, 1.744, 12.187], [9.413, 5.542, 13.542], [5.689, 4.797, 7.19], [10.192, 4.2, 12.951], [2.621, 10.382, 5.881], [6.006, 6.187, 7.962], [9.541, 4.578, 6.285], [8.461, 1.982, 6.79], [3.665, 5.731, 11.12], [5.778, 5.874, 9.523], [7.253, 0.074, 10.634], [9.264, 9.726, 7.064], [3.522, 4.229, 11.847], [4.114, 8.686, 15.116], [1.624, 3.633, 6.89], [1.767, 0.574, 11.551], [0.22, 0.287, 12.028], [5.227, 0.574, 5.628], [6.297, 6.64, 11.912], [0.638, 4.596, 6.025], [2.996, 2.962, 10.933], [5.017, 7.252, 7.241], [0.077, 10.123, 13.511], [4.47, 5.512, 15.795], [9.304, 4.631, 7.918], [4.519, 5.859, 5.092], [5.155, 7.275, 5.615], [0.322, 10.137, 7.109], [7.55, 8.728, 12.937], [4.176, 1.304, 12.618], [6.736, 7.377, 5.231], [-0.04, 6.116, 14.624], [4.384, 8.617, 5.194], [4.37, 9.854, 7.74], [8.983, 6.507, 12.315], [9.816, 3.611, 10.358], [9.454, 3.185, 11.879], [8.979, 3.137, 5.768], [1.307, 7.981, 18.026], [10.008, 3.449, 8.803], [5.235, 4.809, 14.612], [8.071, 5.232, 14.388], [3.162, 2.924, 22.12], [1.412, 6.653, 19.482], [8.405, 1.513, 21.634], [3.164, 1.552, 23.594], [1.414, 4.042, 21.818], [3.12, 0.278, 19.392], [-0.337, 2.927, 22.115], [5.645, 10.503, 18.637], [6.655, 3.905, 18.013], [1.418, 2.755, 18.009], [4.91, 1.513, 21.634], [3.16, 6.811, 23.565], [-0.365, 2.68, 19.961], [-0.376, 7.938, 19.956], [6.742, 2.482, 19.812], [1.417, 9.298, 21.806], [4.802, 1.477, 19.523], [6.578, 5.261, 19.564], [6.662, 4.372, 23.638], [3.303, 5.427, 19.458], [3.159, 4.369, 23.64], [-0.335, 8.182, 22.086], [4.91, 5.52, 23.204], [8.411, 4.039, 21.823], [1.631, 1.798, 15.025], [3.168, 9.608, 23.624], [8.415, 0.257, 23.212], [-0.388, 9.194, 18.197], [4.91, 4.04, 21.828], [-0.336, 4.372, 23.633], [6.665, 8.178, 22.09], [3.018, 3.989, 18.144], [-0.339, 6.812, 23.558], [4.908, 6.767, 21.612], [4.821, 2.859, 18.014], [8.356, 6.495, 19.542], [4.919, 9.296, 21.809], [1.414, 6.771, 21.608], [1.132, 0.103, 17.572], [9.997, 3.69, 16.193], [6.659, 1.554, 23.595], [-0.334, 9.609, 23.624], [-0.336, 1.553, 23.585], [8.544, 1.249, 19.553], [3.166, 8.179, 22.088], [6.659, 6.812, 23.566], [4.973, 6.602, 19.55], [3.166, 7.896, 19.96], [8.492, 7.743, 17.988], [8.652, 2.503, 17.949], [8.406, 6.768, 21.609], [6.669, 9.609, 23.629], [6.724, 7.881, 19.957], [5.325, 5.29, 17.229], [-0.241, 0.145, 19.728], [1.414, 5.52, 23.197], [-0.39, 5.423, 19.816], [6.66, 2.926, 22.121], [8.222, 10.268, 18.257], [6.589, 8.99, 17.665], [8.412, 5.52, 23.199], [2.589, 9.321, 15.467], [5.006, 7.79, 18.039], [4.917, 0.258, 23.213], [1.418, 1.515, 21.632], [-0.272, 4.051, 18.344], [8.414, 9.297, 21.807], [1.418, 0.258, 23.21], [6.866, 0.998, 13.828], [1.417, 1.308, 19.421], [0.934, 10.506, 15.457], [3.109, 4.609, 16.147], [6.655, 3.444, 13.863], [2.747, 4.219, 13.211], [4.169, 1.567, 15.191], [5.824, 10.293, 12.417], [7.329, 8.476, 15.838], [3.208, 9.162, 17.936], [7.304, 3.085, 16.037], [4.606, 9.003, 13.651], [8.432, 5.15, 17.819], [8.781, 6.812, 16.015], [9.34, 1.194, 15.634], [3.085, 2.744, 19.974], [8.322, 9.998, 14.576], [1.29, 5.253, 17.959], [9.973, 9.054, 16.085], [4.909, 9.526, 16.303], [6.689, 2.49, 9.967], [1.348, 3.984, 14.804]]}, "run_times": ["melt and quench of 2 cells with the learned potential PET-MAD, 64 runs (162 atoms): 1,993 to 5,493 s each on 4 vCPUs (AMD EPYC, Intel Xeon).", "r²SCAN relaxation, 126 runs (162 atoms): 98 to 1,571 s each on 16 vCPUs (AMD EPYC, Intel Xeon).", "HSE06 single point, 3 runs (162 atoms): 834 to 1,563 s each on 16 vCPUs (Intel Xeon)."]}